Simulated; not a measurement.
{"material": "amorphous Ge₁₉Te₈₁", "family": "chalcogenide glasses", "design": {"Ge": 19, "As": 0, "Sb": 0, "Si": 0, "Ga": 0, "chalcogens": {"Te": 100}}, "nominal_atomic_percent": {"Ge": 19, "Te": 81.0}, "method": "A learned potential (a NEP fitted to r²SCAN-D3) cooled 16 melts of about 400 atoms from 1400 K at 0.5 K/ps in LAMMPS. The melts were cooled under 0.1 GPa, which was then released. The densities and neighbours are the potential's, at 300 K, over the 16 that stayed amorphous. The mean coordination counts an atom's neighbours, which lie within 1.18 times the sum of the covalent radii. The neighbours are counted in the same way. The rest are means over small cells, which the potential quenched faster. r²SCAN-D3 in the DFT code relaxed the atoms without spin, in a cell whose volume the potential had set, and HSE06 was run on the result. A gap lies between a cell's highest filled and lowest empty levels at Γ. The gap without tail states leaves about four orbitals per hundred atoms out of each band. The formation energy is from the elements' crystals, with no correction. The quench is many orders of magnitude faster than any real melt's, and the glass has no hydrogen or pores, so a deposited film may be denser or lighter. This composition may crystallise or unmix when it is really melted. In tests r²SCAN-D3 lowered the potential's resting cells by 20 to 75 meV/atom, so the potential's structures are approximate.", "check_against_measurements": {"summary": "This method's density was compared with 44 bulk chalcogenide glasses. It was 5% low on average and 12% low at worst, and a change between any two was off by 4.4% (root mean square). Between like glasses of one series it did no better than keeping the volume of an atom constant. The error follows the composition, for a reason that is unchecked. Ge–As–Se glasses with at most 25% Ge and at least 60% Se were 6 to 10% too light and GeS₂ 12%, while selenides with 33 to 40% Ge were within 2%, glasses with Ga within about 3%, and tellurides 0 to 5% too light. The number density is the same quantity over the known mean mass, so it has the same errors. No deposited film was compared, and nor was any gap, formation energy or coordination number.", "properties": {"density": {"bar": "met", "least_change_taken_as_resolved": "13%"}, "number density": {"bar": "met", "least_change_taken_as_resolved": "13%"}}}, "density_g_per_cm3": {"mean": 5.41, "standard_error": 0.007}, "atoms_per_nm3": {"mean": 27.808, "standard_error": 0.034}, "mean_coordination": {"mean": 2.566, "standard_error": 0.009}, "formation_energy_ev_per_atom": {"mean": 0.072, "standard_error": 0.004}, "r2scan_gap_ev": {"mean": 0.471, "standard_error": 0.064}, "r2scan_gap_without_tail_states_ev": {"mean": 0.94, "standard_error": 0.021}, "hse06_gap_ev": {"mean": 0.706, "standard_error": 0.08}, "hse06_gap_without_tail_states_ev": {"mean": 1.266, "standard_error": 0.026}, "each_glass_density_g_per_cm3": [5.42, 5.407, 5.388, 5.459, 5.431, 5.43, 5.402, 5.42, 5.379, 5.39, 5.441, 5.376, 5.423, 5.421, 5.359, 5.409], "neighbours": {"Ge": {"Ge": {"number": 0.135, "distance_angstrom": 2.528}, "Te": {"number": 3.809, "distance_angstrom": 2.653}}, "Te": {"Ge": {"number": 0.894, "distance_angstrom": 2.653}, "Te": {"number": 1.349, "distance_angstrom": 2.887}}}, "small_cells": {"asked": 6, "relaxed": 6, "with_hse06": 6, "whose_relaxation_ended_early": 0, "with_crystalline_order": 0}, "run_times": ["a learned potential's quench at 0.5 K/ps in LAMMPS, 4 melts to a run, 4 runs (400 atoms): 6,352 to 6,615 s each on 4 vCPUs (AMD EPYC).", "a learned potential's quench of 6 small cells in LAMMPS (79 atoms): 162 s on 4 vCPUs (AMD EPYC).", "r²SCAN-D3 relaxation, 6 runs (79 atoms): 413 to 741 s each on 16 vCPUs (Intel Xeon).", "r²SCAN-D3 single point, 6 runs (79 atoms): 15 to 34 s each on 16 vCPUs (Intel Xeon).", "HSE06 single point, 6 runs (79 atoms): 38 to 116 s each on 16 vCPUs (AMD EPYC, Intel Xeon)."]}